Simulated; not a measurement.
{"formula": "KB3N2H12", "space_group": "Cmcm", "property": "lattice thermal conductivity", "of": {"temperature_K": 300}, "method": {"name": "harmonic phonons by finite displacements in r²SCAN", "program": "Our DFT code for the forces and phonopy 4.13 for the interpolation, with our own scripts for the force constants and sums", "known_error": "In our tests of r²SCAN, 11 of 136 crystals with a measured structure had an imaginary mode, and in 7 crystals whose lowest mode was at 20i to 73i cm⁻¹, VASP's lay within 9 cm⁻¹ of it."}, "notes": ["Wavevectors q are in the reciprocal axes of the conventional cell. After ≡ comes the shortest equivalent one.", "The remaining notes are on the crystal's structure and ground state.", "The gap in r²SCAN is typically 20 to 30% too narrow, by our tests."], "caution": "Some of these results are doubtful; see the notes after them.", "structure": {"cell": {"a": 5.132, "b": 7.313, "c": 19.092}, "sites": [["K", "4a", 0, 0, 0], ["B", "4c", 0, 0.273, 0.25], ["B", "8f", 0, 0.2678, 0.1132], ["N", "8f", 0, 0.3925, 0.1811], ["H", "8f", 0, 0.1068, 0.1303], ["H", "8g", 0.1967, 0.1813, 0.25], ["H", "16h", 0.157, 0.4777, 0.1804], ["H", "16h", 0.195, 0.2956, 0.0779]], "relaxed_in": "r²SCAN", "starting_structure": "a measured one from the Crystallography Open Database"}, "values": {"conductivity_W_per_m_K": null}, "ground_state": {"method": "r²SCAN", "program": "our DFT code", "energy_above_hull_meV_per_atom": 67, "magnetic_order": "none"}, "notes_on_the_results": {"notes": ["No conductivity was calculated, since the Boltzmann equation needs every phonon to be real.", "There are imaginary modes at 6 of the 6 wavevectors that were calculated. The lowest calculated mode is 198i cm⁻¹ at q = (1, 0, 1/2) ≡ (0, 1, 1/2). It has 84% of its kinetic energy on H and 12% on B. H moves furthest. So the crystal would distort at 0 K, unless zero-point motion prevents it. Heat can make such a structure stable, which harmonic phonons can't show.", "The remaining notes are on the crystal's structure and ground state.", "Its volume ends 7% larger and its cell's a ends 9% longer than in the measured structure from which it began, which is beyond the usual error."]}, "run_times": {"this_property": ["Our DFT code, r²SCAN single point (36 atoms, 64 k-points): 22 s on 4 vCPUs (AMD EPYC).", "Our DFT code, r²SCAN single point, 140 runs: from 7 s (36 atoms, 64 k-points) to 23 s (72 atoms, 32 k-points) on 16 vCPUs (AMD EPYC), summing to 34 min.", "Our DFT code, r²SCAN DFPT permittivity and Born charges with their ground state (36 atoms, 32 k-points, further k-points of its own for the field's response): 13 s on 16 vCPUs (AMD EPYC).", "phonopy, phonon spectrum and thermal properties from given force constants (36 atoms): 11 s on 4 vCPUs (AMD EPYC).", "phonopy, phonon density of states from given force constants (36 atoms): 5 s on 4 vCPUs (AMD EPYC).", "Together these used 9.3 vCPU-hours."]}}